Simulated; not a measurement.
{"formula": "IrPdZnGa", "space_group": "P4mm", "property": "orbital make-up of the electronic states", "method": {"name": "r²SCAN, with Löwdin's projections of the states", "program": "our DFT code", "known_error": "In our tests on 61 crystals, our DFT code and VASP agreed within 0.05 eV on a centre and 1 point on a share nine times in ten, but another choice of orbitals often changes a share by 10 to 60% of itself, and typically moves a centre by 0.1 eV, or by 0.3 for an early metal's d and 0.7 for a metal's p."}, "notes": ["Our DFT code projects the states on free atoms' orbitals, made orthogonal by Löwdin's method, and our own script averages over energy, so counts and shares are approximate.", "A shell's centre is the mean energy of the middle 80% of its filled states, over all its element's atoms, and its marks are the means around their 10% and 90% points. Its count includes its share of the bonds, so a formally empty shell has one too.", "In our tests against measurement (in arXiv:1505.05245 and arXiv:2007.11150), r²SCAN put the d states of Zn and Cd 1.6 to 3.2 eV too high.", "Energies are from the Fermi level, and states are counted down to −12 eV, or −17 for Zn 3d, Ga 4s and Ga 4p. A shell may have gaps between its marks, so its centre is a mean and needn't be a level. Weight in a distant band can pull a mark far out, and the centre too.", "Densities of states are of both spins, and are converged to about 5%, except beside narrow peaks and in dips. Those at the Fermi level are averaged over about 0.1 eV, so beside a steep edge they take in its tail.", "The rest of the states lies in shells that aren't named, such as most elements' outer s, or in no orbital, as between the atoms. Most metals' empty p shells aren't projected on, so their neighbours' counts and shares take in part of that weight.", "These states are calculated without spin–orbit coupling, which would split Ir 5d."], "values": {"filled_shells": {"Ir 5d": {"electrons_per_atom": 8.3, "centre_eV": -3.25, "lower_mark_eV": -6.3, "upper_mark_eV": -1.5}, "Pd 4d": {"electrons_per_atom": 9.4, "centre_eV": -3.8, "lower_mark_eV": -6.0, "upper_mark_eV": -2.2}, "Zn 3d": {"electrons_per_atom": 10.0, "centre_eV": -7.64, "lower_mark_eV": -8.0, "upper_mark_eV": -6.6}, "Ga 4s": {"electrons_per_atom": 1.1, "centre_eV": -8.3, "lower_mark_eV": -10.8, "upper_mark_eV": -4.0}, "Ga 4p": {"electrons_per_atom": 2.3, "centre_eV": -4.94, "lower_mark_eV": -8.9, "upper_mark_eV": -1.4}}, "states_at_the_fermi_level_per_eV_per_atom": 0.24, "mean_states_per_eV_per_atom_in_ranges_from_the_fermi_level": {"−1.5 to 0 eV": 0.27, "−0.3 to 0 eV": 0.2, "0 to 0.3 eV": 0.33, "0 to 1.5 eV": 0.38}, "shares_at_the_fermi_level_percent": {"Ir 5d": 26, "Ga 4p": 22, "Pd 4d": 21, "Ga 4s": 4, "Zn 3d": 1, "the rest": 26}, "states_at_the_fermi_level_per_eV_per_atom_of_its_element": {"Ir 5d": 0.25, "Pd 4d": 0.2, "Zn 3d": 0.008, "Ga 4s": 0.038, "Ga 4p": 0.21}}, "structure": {"cell": {"a": 3.037, "c": 6.015}, "sites": [["Ir", "1a", 0, 0, 0], ["Pd", "1a", 0, 0, 0.4902], ["Zn", "1b", 0.5, 0.5, 0.7455], ["Ga", "1b", 0.5, 0.5, 0.2363]], "relaxed_in": "r²SCAN", "starting_structure": "a calculated one from the Alexandria database"}, "ground_state": {"method": "r²SCAN", "program": "our DFT code", "energy_above_hull_meV_per_atom": 24, "magnetic_order": "none"}, "notes_on_the_results": {"notes": ["Within 1.5 eV of the Fermi level the density of states, per eV and atom and averaged over about 0.1 eV, is highest (0.64) at the lower end of that range. Within 1.5 eV of the Fermi level it is lowest (0.19) at −0.50 eV."]}, "run_times": {"this_property": ["Our DFT code, r²SCAN single point with density of states (4 atoms, 864 k-points, 5,324-point k-mesh for the density of states): 36 s on 4 vCPUs (AMD EPYC)."]}}